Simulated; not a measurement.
{"material": "amorphous C₆₉N₁₃Si₁₁O₇ at 3.003 g/cm³", "nominal_atomic_percent": {"C": 69.0, "N": 13.0, "O": 7.0, "Si": 11.0}, "how_its_cells_were_made": "Learned potentials (NEPs) cooled 6 melts of about 101 atoms (starting temperature 4800 to 5500 K) at 11 to 710 K/ps, at the stated density. Of several coolings of each, the amorphous one of lowest energy was annealed by the learned potential PET-MAD. The amorphous ones were 5 from NEP89. VASP, in r²SCAN+rVV10 without spin, then relaxed each glass's atoms at 0 K. Springs hindered gas molecules from forming while it was hot, and O from bonding to C or H. The density is an input. So fast a quench leaves far more dangling bonds than a real film has, and the composition may really crystallise or unmix.", "caution": "Some of these results are doubtful; see the notes after them.", "remarks": ["Some of these results are doubtful; see the notes after them."], "cell": "Number 5 of 5. One cell's values scatter about the glass's.", "atoms_in_the_cell": {"C": 71, "N": 14, "O": 7, "Si": 11}, "structure": {"method": "A learned potential's quench, last relaxed in r²SCAN+rVV10 by our DFT code.", "cubic_cell_side_angstrom": 9.332, "positions_angstrom": {"C": [[6.66, 5.31, 8.33], [7.96, 3.01, 2.27], [6.17, 2.2, 7.17], [8.88, 4.25, 0.57], [0.55, 1.63, 8.49], [5.79, 8.62, 3.44], [0.89, 2.42, 2.7], [5.19, 9.25, 0.86], [6.66, 4.7, 0.36], [8.21, 2.84, 0.77], [3.84, 9.01, 0.46], [2.11, 2.24, 3.42], [7.34, 9.28, 8.72], [5.06, 8.99, 7.83], [2.8, 0.19, 1.33], [6.88, 1.68, 5.97], [9.19, 9.22, 5.12], [3.06, 2.14, 9.27], [2.34, 8.63, 4.82], [3.17, 2.17, 2.5], [0.11, 0.58, 7.47], [3.78, 2.0, 6.57], [7.23, 8.77, 1.72], [8.04, 8.05, 2.68], [7.94, 0.11, 7.53], [2.63, 9.27, 7.27], [4.82, 2.25, 4.29], [4.8, 2.12, 7.52], [6.44, 6.65, 8.06], [4.63, 8.55, 4.16], [5.91, 8.98, 2.05], [7.87, 8.89, 5.07], [1.09, 8.87, 2.97], [7.96, 8.97, 0.6], [3.75, 2.04, 5.17], [6.06, 7.38, 9.21], [3.23, 8.29, 3.6], [6.36, 7.15, 6.76], [2.52, 1.7, 1.21], [6.31, 4.49, 3.58], [5.5, 2.57, 0.57], [7.03, 0.12, 6.21], [6.8, 3.17, 0.05], [1.05, 8.81, 4.41], [5.95, 8.91, 8.96], [0.05, 8.54, 2.23], [3.16, 8.72, 5.96], [1.43, 1.89, 5.87], [2.37, 2.01, 4.74], [6.77, 4.79, 5.98], [2.44, 1.59, 6.99], [7.21, 8.08, 3.99], [6.89, 3.13, 7.92], [9.08, 3.07, 3.12], [4.5, 2.34, 2.9], [4.52, 8.57, 5.57], [3.76, 9.11, 8.28], [1.06, 2.01, 1.39], [4.41, 2.32, 8.95], [6.45, 3.92, 4.95], [1.97, 2.05, 8.28], [0.11, 1.03, 6.04], [5.7, 8.58, 6.53], [6.66, 3.35, 2.61], [0.06, 1.94, 0.43], [2.44, 8.97, 2.52], [5.51, 2.72, 1.96], [6.69, 6.25, 5.71], [6.92, 4.4, 7.33], [6.14, 2.52, 4.92], [6.96, 6.64, 4.42]], "N": [[3.44, 5.22, 1.02], [9.26, 8.58, 0.81], [5.37, 6.82, 0.88], [3.2, 6.94, 3.2], [5.04, 4.98, 3.15], [0.85, 4.45, 0.32], [8.31, 2.02, 5.95], [7.19, 5.69, 3.46], [9.2, 3.88, 4.27], [0.38, 4.42, 6.97], [7.99, 5.22, 0.86], [0.61, 5.83, 2.5], [1.93, 7.0, 0.33], [1.25, 8.91, 7.64]], "O": [[4.21, 5.64, 5.63], [9.1, 6.84, 7.95], [4.02, 6.58, 8.1], [2.36, 4.74, 4.26], [1.98, 6.55, 6.68], [2.94, 4.36, 7.62], [0.14, 6.31, 5.1]], "Si": [[3.34, 5.76, 6.96], [0.08, 3.25, 5.8], [5.09, 5.17, 1.43], [0.85, 5.27, 4.05], [3.74, 5.64, 4.06], [0.77, 7.81, 8.84], [3.64, 6.91, 0.33], [0.44, 6.1, 6.68], [1.8, 5.61, 1.27], [1.51, 3.84, 8.14], [8.29, 6.21, 2.24]]}}, "density": {"method": "It's an input.", "g_per_cm3": 3.0}, "pressure": {"method": "The static pressure at that density, in r²SCAN+rVV10 by our DFT code.", "known_error": "It was within 1.5 GPa of VASP's in 19 films. It depends on the quench, and isn't a prediction of a deposited film's stress.", "caution": "Some of these results are doubtful; see the notes after them.", "gpa": 10.4, "notes_on_the_results": {"caution": ["At this density the quenched network is strongly compressed, so the values below aren't those of a film that is free of stress."]}}, "thermal_conductivity": {"method": "Calculated by the harmonic theory of Allen and Feldman, in r²SCAN+rVV10 without spin, by our plane-wave PAW DFT code. That relaxed the cell's atoms again at its volume, to 0.003 eV/Å, and found its force constants by perturbation theory, at 500 eV and the k-point (¼, ¼, ¼). They were interpolated to 4×4×4 wavevectors. The long-ranged forces of the Born charges are left out in this cell, where the filled and empty levels at that k-point, which may be a defect's, lie within 0.5 eV, and the levels there are smeared by 0.05 eV. A mode's diffusivity sums its couplings to the others by the heat flux, and we gave that sum's delta function a Gaussian's standard deviation of 2.5 meV, which is four spacings of the lower half of the modes. The modes have Bose–Einstein statistics, and the structure is frozen at every temperature. Anharmonicity, the long free paths of sound waves, any electrons' heat and a film's interfaces are left out.", "known_error": "It failed its check, and can read far too low. For 17 films of silicon nitride, silicon and carbon at room temperature, it gave a median 0.7 of the measured value, and 0.4 to 1.0 for eight in ten. It told them apart no better than one constant does. Hydrogenated silicon came out at a third of the measured value, and a bulk diamond-like carbon at under a tenth. Three carbon films read 0.8 to 1.5 at room temperature, and 0.4 to 0.9 at 100 K.", "cautions": ["Some of these results are doubtful; see the notes after them."], "at_300_k_w_per_m_k": 1.76, "along_x_y_and_z_at_300_k_w_per_m_k": [1.97, 0.961, 2.36], "by_temperature_w_per_m_k": {"100 K": 0.438, "150 K": 0.812, "200 K": 1.17, "250 K": 1.49, "300 K": 1.76, "400 K": 2.16, "500 K": 2.42, "600 K": 2.6}, "notes_on_the_results": {"cautions": ["In this cell, halving or doubling the Gaussian changes the value at 100 K by 18%."]}}, "notes_on_the_results": {"caution": ["Some or all of this glass's cells have partly unmixed, into domains about as wide as a cell. So the values can depend on the cell's size, and needn't be a uniform glass's."], "remarks": ["1 of the 6 melts ended with crystallites or stacked layers, and is left out."]}, "run_times": ["r²SCAN+rVV10 relaxation, perturbation theory and Allen–Feldman sums in our DFT code (103 atoms): 446 s on 16 vCPUs (AMD EPYC)."]}